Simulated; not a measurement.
{"material": "amorphous Zr₆₃Y₃₇ oxide", "family": "amorphous high-κ oxides", "design": {"base": "Y", "second": "Zr", "second_percent": 63, "third": null, "third_percent": 0, "fourth": null, "fourth_percent": 0, "nitrogen": 0}, "nominal_atomic_percent": {"O": 64.48, "Y": 13.14, "Zr": 22.38}, "method": "One cell of this glass, which learned potentials quenched from the melt and DFT then relaxed. One cell's values scatter about the glass's. Springs kept the hot anions from pairing. So fast a quench leaves more disorder than a real glass has, and the composition may really crystallise or unmix. VASP then calculated the cells in r²SCAN+rVV10 at one k-point, without spin. A cell counts as relaxed if no force is over 0.15 eV/Å. A learned potential proposes how the ions follow a strain or a field, and directions in which it slides are pinned. That can leave one cell's modulus a fifth too high. The moduli are Voigt's averages, an upper bound. Neighbours are counted within 1.32 times the cation's usual distance to its three nearest anions, and their means are over the cations. The mean bond length averages each kind of bond's median. The formation energy is from the elements' crystals and molecules, whose runs had their own cutoff and k-meshes, with no correction. The electrons' responses are plain r²SCAN's. The spectrum is of independent electrons on a finer mesh, with the empty bands raised by HSE06's shift. Tauc's line is fitted where α is 30,000 to 200,000 per cm, and no gap is given where it ends well below the cells' lowest transitions. The index is at 633 nm, from ε∞ in a finite field, with that spectrum's dispersion.", "check_against_measurements": {"summary": "Against measurements on dense films and bulk glasses of oxides and oxynitrides, this method's mean error, and its root-mean-square error in a change, were: density 1% low and 5% (45 cases); Young's modulus 18% low and 21% (29 cases); index 1% high and 3% (34 cases); dielectric constant κ 3% low and 37% (76 cases); Tauc gap 13% low and 23% (31 cases, and 1 with no value). Over amorphous materials of all sorts, they were 1% high and 2% for 50 bond lengths, and 1% high and 13% for 53 coordination numbers. No formation energy or thermal conductivity was compared.", "properties": {"density": {"bar": "met", "least_change_taken_as_resolved": "12%"}, "Young's modulus": {"bar": "missed, with an error in a change of 21% (23% among films), against a bar of 11% and 64% for predicting no change", "least_change_taken_as_resolved": "26%"}, "refractive index": {"bar": "missed, with an error in a change of 4.1% among films, against a bar of 3.5% and 19% for predicting no change", "least_change_taken_as_resolved": "7%"}, "dielectric constant κ": {"bar": "missed, with an error in a change of 37% (45% among films), against a bar of 15% and 90% for predicting no change", "least_change_taken_as_resolved": "57%"}, "Tauc gap": {"bar": "missed, with an error in a change of 23%, against a bar of 9% and 39% for predicting no change", "least_change_taken_as_resolved": "26%"}, "mean bond length": {"bar": "missed, with an error in a change of 2.7% among films, against a bar of 2% and 22% for predicting no change", "least_change_taken_as_resolved": "4%"}, "mean coordination number": {"bar": "missed, with an error in a change of 13% (15% among films), against a bar of 10% and 69% for predicting no change", "least_change_taken_as_resolved": "17%"}}}, "known_limit": "In the comparison with measurements, five of nine films with much La or Zr had a calculated κ of 1.6 to 1.8 times the measured one, though two of LaLuO₃ had a third too little. So a rise in κ that comes from adding either may not be real.", "atoms_in_the_cell": {"O": 67, "Y": 14, "Zr": 23}, "density_g_per_cm3": 5.35, "mean_coordination": 6.351, "mean_bond_length_angstrom": 2.192, "formation_energy_ev_per_atom": -3.734, "static_dielectric_constant": 24.04, "refractive_index": 2.105, "tauc_gap_ev": 5.172, "electronic_dielectric_constant": 4.289, "hse06_gap_between_levels_at_gamma_ev": 5.163, "failures": ["It gave no elastic constants. They came out unstable, which this method's noise can cause."], "structure_from_the_learned_potential": {"cubic_cell_side_angstrom": 11.111, "positions_angstrom": {"O": [[3.619, 9.762, 0.751], [10.988, 10.657, 9.291], [7.676, 2.086, 5.819], [4.958, 4.878, 9.56], [9.511, 4.246, 6.444], [0.491, 1.737, 10.602], [3.27, 1.219, 0.09], [2.363, 7.326, 5.37], [3.158, 4.007, 0.481], [4.748, 7.029, 7.714], [1.826, 9.055, 9.994], [10.74, 7.678, 8.6], [10.497, 0.381, 5.351], [0.797, 2.675, 5.736], [5.335, 0.564, 2.026], [10.105, 4.907, 1.4], [6.327, 9.244, 1.455], [2.218, 0.285, 5.876], [4.68, 7.332, 2.145], [7.501, 6.576, 6.889], [0.204, 0.655, 2.726], [5.149, 1.917, 8.186], [5.603, 4.308, 6.628], [10.401, 1.891, 7.822], [2.97, 11.091, 3.537], [4.261, 10.088, 9.244], [8.293, 7.767, 4.163], [0.18, 7.23, 0.475], [5.814, 9.499, 4.063], [2.509, 3.835, 8.301], [7.487, 4.344, 8.75], [8.619, 10.521, 3.655], [10.198, 2.981, 3.881], [4.685, 4.693, 2.664], [7.477, 4.063, 1.132], [6.727, 10.465, 10.218], [9.931, 7.376, 6.148], [0.598, 9.248, 6.094], [10.063, 5.603, 3.887], [8.824, 9.319, 9.471], [1.813, 5.998, 2.585], [2.303, 7.022, 8.229], [2.25, 0.773, 8.602], [5.219, 2.368, 4.11], [7.659, 6.892, 1.461], [0.977, 5.374, 6.428], [0.499, 10.05, 0.737], [3.804, 9.349, 6.343], [2.937, 6.802, 11.006], [8.869, 2.803, 10.578], [2.875, 8.587, 3.256], [8.952, 0.502, 0.493], [3.406, 4.849, 4.936], [10.972, 4.761, 9.779], [5.565, 7.397, 10.329], [7.484, 4.767, 4.119], [8.771, 9.715, 6.824], [5.672, 2.001, 10.979], [6.778, 8.558, 8.186], [7.959, 1.297, 8.562], [6.119, 10.792, 6.584], [7.914, 2.044, 2.704], [9.24, 8.874, 0.83], [2.068, 2.862, 3.223], [8.101, 6.821, 9.687], [10.798, 8.908, 3.276], [5.46, 6.762, 4.571]], "Y": [[1.179, 5.154, 0.375], [4.728, 5.666, 0.586], [9.842, 7.131, 2.221], [0.416, 3.828, 7.911], [8.926, 4.923, 10.562], [1.959, 8.3, 1.232], [3.807, 2.94, 9.731], [5.75, 8.384, 6.177], [0.544, 0.142, 7.275], [6.769, 0.715, 4.169], [3.42, 5.337, 7.093], [3.986, 0.222, 7.346], [0.934, 4.495, 4.328], [3.898, 2.54, 2.109]], "Zr": [[9.728, 2.274, 5.719], [4.424, 9.936, 2.617], [6.303, 6.12, 8.693], [3.572, 8.045, 9.437], [8.809, 7.899, 7.903], [6.812, 2.854, 7.624], [5.455, 4.259, 4.554], [7.313, 10.553, 8.168], [1.72, 0.127, 10.46], [3.471, 6.523, 3.668], [10.707, 8.835, 10.322], [8.738, 5.804, 5.428], [6.581, 7.748, 2.944], [9.939, 10.618, 1.995], [0.848, 7.298, 6.906], [7.474, 2.06, 0.719], [2.369, 9.447, 5.037], [4.994, 11.078, 10.99], [9.852, 1.271, 9.816], [9.698, 9.356, 4.943], [1.33, 1.296, 4.182], [7.361, 8.533, 10.923], [8.833, 3.986, 2.747]]}}, "structure_relaxed_by_dft": {"cubic_cell_side_angstrom": 11.107, "positions_angstrom": {"O": [[3.638, 9.726, 0.732], [10.984, 10.666, 9.284], [7.676, 2.075, 5.82], [4.964, 4.873, 9.569], [9.503, 4.243, 6.433], [0.493, 1.766, 10.571], [3.263, 1.217, 0.098], [2.35, 7.325, 5.364], [3.158, 3.999, 0.486], [4.75, 7.034, 7.716], [1.819, 9.059, 9.99], [10.734, 7.676, 8.6], [10.501, 0.371, 5.335], [0.8, 2.667, 5.74], [5.33, 0.55, 2.026], [10.119, 4.893, 1.396], [6.332, 9.232, 1.473], [2.225, 0.286, 5.862], [4.674, 7.346, 2.152], [7.498, 6.581, 6.893], [0.191, 0.678, 2.687], [5.159, 1.91, 8.186], [5.603, 4.308, 6.627], [10.387, 1.886, 7.803], [2.955, 11.084, 3.513], [4.27, 10.092, 9.227], [8.29, 7.764, 4.177], [0.172, 7.223, 0.466], [5.809, 9.484, 4.071], [2.518, 3.84, 8.298], [7.494, 4.356, 8.753], [8.611, 10.508, 3.649], [10.209, 2.975, 3.879], [4.674, 4.698, 2.668], [7.472, 4.059, 1.139], [6.731, 10.461, 10.235], [9.932, 7.369, 6.146], [0.6, 9.246, 6.111], [10.048, 5.596, 3.878], [8.824, 9.336, 9.464], [1.808, 6.003, 2.576], [2.308, 7.04, 8.228], [2.252, 0.783, 8.588], [5.208, 2.362, 4.116], [7.668, 6.88, 1.469], [0.991, 5.365, 6.437], [0.504, 10.046, 0.739], [3.802, 9.344, 6.344], [2.936, 6.797, 10.998], [8.858, 2.803, 10.576], [2.868, 8.586, 3.247], [8.952, 0.505, 0.489], [3.395, 4.849, 4.935], [10.966, 4.767, 9.76], [5.568, 7.4, 10.34], [7.475, 4.761, 4.117], [8.753, 9.71, 6.817], [5.662, 1.998, 10.981], [6.766, 8.555, 8.211], [7.958, 1.296, 8.569], [6.12, 10.783, 6.57], [7.917, 2.037, 2.715], [9.237, 8.87, 0.829], [2.064, 2.863, 3.224], [8.113, 6.831, 9.689], [10.802, 8.906, 3.277], [5.459, 6.747, 4.577]], "Y": [[1.183, 5.141, 0.361], [4.725, 5.663, 0.592], [9.852, 7.121, 2.217], [0.429, 3.812, 7.91], [8.928, 4.925, 10.561], [1.951, 8.294, 1.235], [3.808, 2.939, 9.731], [5.756, 8.379, 6.179], [0.551, 0.147, 7.268], [6.76, 0.706, 4.179], [3.417, 5.352, 7.09], [3.984, 0.235, 7.323], [0.939, 4.488, 4.332], [3.892, 2.525, 2.11]], "Zr": [[9.722, 2.271, 5.716], [4.434, 9.905, 2.611], [6.307, 6.134, 8.701], [3.576, 8.058, 9.444], [8.809, 7.905, 7.901], [6.819, 2.863, 7.623], [5.443, 4.266, 4.548], [7.3, 10.548, 8.176], [1.703, 0.143, 10.451], [3.458, 6.525, 3.669], [10.707, 8.835, 10.313], [8.726, 5.808, 5.424], [6.581, 7.735, 2.952], [9.926, 10.614, 1.995], [0.847, 7.292, 6.908], [7.467, 2.051, 0.726], [2.37, 9.448, 5.033], [4.985, 11.073, 10.983], [9.835, 1.278, 9.803], [9.701, 9.355, 4.945], [1.314, 1.286, 4.164], [7.364, 8.531, 10.925], [8.832, 3.983, 2.747]]}}, "run_times": ["melt and quench on the learned potential PET-MAD-S 1.6 (with VASP's single points, to correct its pressure), 6 runs (96 to 104 atoms): 6,160 to 12,241 s each on 4 vCPUs (AMD EPYC).", "r²SCAN+rVV10 relaxation in VASP, 6 runs (96 to 104 atoms): 236 to 1,104 s each on 16 vCPUs (AMD EPYC, Intel Xeon).", "r²SCAN response to a field in VASP, 4 runs (96 to 104 atoms): 1,130 to 1,966 s each on 16 vCPUs (AMD EPYC, Intel Xeon).", "r²SCAN+rVV10 force constants in VASP, 4 runs (96 to 104 atoms): 415 to 755 s each on 16 vCPUs (AMD EPYC, Intel Xeon).", "r²SCAN+rVV10 elastic constants in VASP, with no result: 989 s on 16 vCPUs (AMD EPYC).", "HSE06 levels in VASP, 4 runs (96 to 104 atoms): 191 to 276 s each on 16 vCPUs (AMD EPYC, Intel Xeon).", "r²SCAN optical spectrum in VASP, 4 runs (96 to 104 atoms): 587 to 1,129 s each on 16 vCPUs (AMD EPYC, Intel Xeon).", "r²SCAN+rVV10 elastic constants in VASP, 5 runs (96 to 104 atoms): 624 to 1,290 s each on 16 vCPUs (AMD EPYC, Intel Xeon)."]}